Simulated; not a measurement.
{"formula": "Sc5Mg2", "space_group": "I4/mmm", "property": "orbital make-up of the electronic states", "method": {"name": "r²SCAN, with Löwdin's projections of the states", "program": "our DFT code", "known_error": "In our tests on 61 crystals, our DFT code and VASP agreed within 0.05 eV on a centre and 1 point on a share nine times in ten, but another choice of orbitals often changes a share by 10 to 60% of itself, and typically moves a centre by 0.1 eV, or by 0.3 for an early metal's d and 0.7 for a metal's p."}, "notes": ["Our DFT code projects the states on free atoms' orbitals, made orthogonal by Löwdin's method, and our own script averages over energy, so counts and shares are approximate.", "A shell's centre is the mean energy of the middle 80% of its filled states, over all its element's atoms, and its marks are the means around their 10% and 90% points. Its count includes its share of the bonds, so a formally empty shell has one too.", "Energies are from the Fermi level, and states are counted down to −17 eV. A shell may have gaps between its marks, so its centre is a mean and needn't be a level. Weight in a distant band can pull a mark far out, and the centre too.", "Densities of states are of both spins, and are converged to about 5%, except beside narrow peaks and in dips. Those at the Fermi level are averaged over about 0.1 eV, so beside a steep edge they take in its tail.", "The rest of the states lies in shells that aren't named, such as most elements' outer s, or in no orbital, as between the atoms. Most metals' empty p shells aren't projected on, so their neighbours' counts and shares take in part of that weight.", "The d shell of Sc is wide enough to take in part of the neighbours' states, so its weight in the filled states and at the Fermi level can be too high.", "The remaining notes are on the crystal's structure and ground state.", "r²SCAN can give a metal moments that are too large, or that the real one lacks, and can choose the wrong order."], "caution": "The crystal's structure or ground state is in some doubt; see the notes after the results.", "values": {"filled_shells": {"Sc 3d": {"electrons_per_atom": 1.9, "centre_eV": -0.92, "lower_mark_eV": -2.1, "upper_mark_eV": -0.3}}, "states_at_the_fermi_level_per_eV_per_atom": 0.45, "mean_states_per_eV_per_atom_in_ranges_from_the_fermi_level": {"−1.5 to 0 eV": 0.98, "−0.3 to 0 eV": 0.53, "0 to 0.3 eV": 0.97, "0 to 1.5 eV": 1.25}, "shares_at_the_fermi_level_percent": {"Sc 3d": 78, "the rest": 22}, "states_at_the_fermi_level_per_eV_per_atom_of_its_element": {"Sc 3d": 0.49}}, "structure": {"cell": {"a": 3.305, "c": 31.287}, "sites": [["Sc", "2a", 0, 0, 0], ["Sc", "4e", 0, 0, 0.1454], ["Sc", "4e", 0, 0, 0.4263], ["Mg", "4e", 0, 0, 0.2827]], "relaxed_in": "r²SCAN", "starting_structure": "a calculated one from the Alexandria database"}, "ground_state": {"method": "r²SCAN", "program": "our DFT code", "energy_above_hull_meV_per_atom": 29, "magnetic_order": "ferrimagnetic"}, "notes_on_the_results": {"notes": ["Within 1.5 eV of the Fermi level the density of states, per eV and atom and averaged over about 0.1 eV, is highest (1.59) at −0.40 eV. It stays above half of that from −1.13 to −0.23 eV. Within 1.5 eV of the Fermi level it is lowest (0.41) at −0.10 eV.", "The remaining notes are on the crystal's structure and ground state.", "The crystal's relaxation moved far from the starting structure.", "In its magnetic order, a distortion shifts atoms by up to 0.07 Å, which is averaged out in the structure that is given."]}, "run_times": {"this_property": ["Our DFT code, r²SCAN single point with density of states (7 atoms, 11×11×11 k-mesh, 20×20×20 k-mesh for the density of states, spin-polarised): 2.5 min on 16 vCPUs (Intel Xeon)."]}}